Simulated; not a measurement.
{"molecule": "Se(NMe2)(OH)", "what": "The cross section and rate for the ionisation of (dimethylamido)(hydroxo)selenium by electrons, with its polarisability, in the gas", "formula": "C2H7NOSe", "ligands": {"NMe2": "dimethylamido", "OH": "hydroxo"}, "about": "Each species is calculated as one molecule in vacuum, in its lowest form found. Molecules are chosen to fill series, and some have never been made.", "series": ["The ions of M(NMe2)(OH), in the gas", "The ions of Se(OH)X, in the gas", "The ions of Se(NMe2)X, in the gas", "The ions of Se(NMe2)₂₋ₙ(OH)ₙ, in the gas"], "method": {"structure": "The lowest form found of the neutral, a singlet, from starts that the learned potential OrbMol-v2 proposed. It was relaxed in ωB97X-D3(BJ), in PySCF.", "cross_section": "The binary-encounter-Bethe (BEB) model of Kim and Rudd (Phys. Rev. A 50, 3954), a formula with no fitted constant, on the binding and kinetic energies of Hartree–Fock orbitals from PySCF 2.15.1. Those are in def2-TZVP. The level with the largest share (94%) of the orbital that ωB97X-D3(BJ)'s ion lacks is moved to ωB97M-V's vertical ionisation energy, as is any that lies above that, and the others keep Hartree–Fock's energies, which are often too deep. The rates depend strongly on those levels, so they're rougher than the peak. It's the total over all the ions that a collision gives, but leaves out excitation followed by autoionisation. Orbitals of like energies are listed together. Atoms beyond Ne have that basis uncontracted, and SBKJC core potentials, after Huo and Kim (Chem. Phys. Lett. 319, 576). Ionisation from those cores is left out.", "on_G₀W₀'s_levels": "The same sum, on ωB97X-D3(BJ)'s orbitals in that basis, with their binding energies from PySCF's G₀W₀ (density-fitted, by analytic continuation), and with no level moved. Each estimates a band of the photoelectron spectrum, without spin–orbit coupling, though beyond about 20 eV a real band often breaks up into satellites. Levels that DFT puts deeper than 40 eV only keep DFT's energies, and are marked so. A level's make-up is Löwdin's, in the free atoms' orbitals.", "dipole_and_polarisability": "ωB97M-V without its VV10 term, in PySCF, with all electrons in x2c-TZVPPall and diffuse functions. The polarisability is the electronic part alone, from the dipole in small static fields."}, "checks_against_measurements": ["On 13 measured peak cross sections of main-group molecules (etchants, CO2 and halides of Si, Ga, Ge and Sn), BEB on Hartree–Fock's levels is off by a mean of 1.54 Å² (20.6%), and it misses the limits that were set beforehand (20% in values, 50% in their differences, and 85% of those with the right sign). Its mean signed error is -9.8%, and its largest is 3.71 Å². Its differences between related molecules are 38% off, and 10 of the 11 that are clearly not zero have the right sign. On those 13, BEB on G₀W₀'s levels is off by 22.7%, and misses the limits too. On 7 more (alcohols, oxides of nitrogen and C2H2), which are too few to judge, the two are off by 12.5% and 20.6%, or 16.1% and 19.5% with a rough value for SiMe4.", "The rates, and the cross sections away from the peak, aren't checked.", "On 240 measured photoelectron bands up to 20 eV, of 50 small closed-shell molecules with no metal (matched in order), G₀W₀ is off by a mean of 0.24 eV (1.6%) and at most 1.0 eV, which passes the limit of 3% that was set beforehand. On 58 measured first bands of closed shells, many with heavy atoms, G₀W₀ is off by a mean of 0.15 eV (1.3%) and at most 0.5 eV, which passes the limit of 3% that was set beforehand. Radicals' aren't checked.", "On 16 measured polarisabilities (of hydrides, halides, three metallocenes and OsO4), ωB97M-V is off by a mean of 0.31 Å³ (3.6%), which passes the limit of 6% that was set beforehand, as do its trends. It had no case like this one, so this counts as unchecked."], "vertical_ionisation_energy_eV": {"ωB97M-V": 8.67, "PBE0-D3(BJ)": 8.54, "r²SCAN-D4": 8.45, "B2GP-PLYP-D3(BJ)": 8.61, "CCSD(T)": 8.7}, "Hartree–Fock_orbitals_[binding_eV,kinetic_eV,electrons]": [[9.1, 22.2, 2, "moved to the ionisation energy"], [10.4, 44.6, 2], [12.2, 41.8, 2], [14.3, 33.5, 2], [14.4, 50.7, 2], [14.8, 40.8, 2], [15.1, 28.1, 2], [16.9, 35.9, 4], [17.4, 27.0, 2], [18.3, 42.3, 2], [21.9, 36.4, 2], [25.5, 27.7, 2], [26.2, 37.1, 2], [33.3, 46.6, 2], [36.4, 67.0, 2], [306.2, 435.9, 4], [424.0, 601.9, 2], [559.7, 794.5, 2]], "BEB_cross_section_Å²": {"10 eV": 0.311, "12 eV": 0.92, "15 eV": 2.03, "20 eV": 4.65, "30 eV": 8.71, "50 eV": 12.2, "70 eV": 13.0, "100 eV": 12.7, "200 eV": 10.2, "500 eV": 6.0, "1000 eV": 3.64}, "its_peak": {"eV": 76, "Å²": 13.0}, "BEB_rate_coefficient_for_Maxwellian_electrons_m³_per_s": {"kT = 2 eV": {"value": 4.6e-16, "with_the_methods'_highest_and_lowest_ionisation_energies": [4.6e-16, 5.2e-16]}, "kT = 3 eV": {"value": 3.1e-15, "with_the_methods'_highest_and_lowest_ionisation_energies": [3.1e-15, 3.4e-15]}, "kT = 5 eV": {"value": 1.8e-14, "with_the_methods'_highest_and_lowest_ionisation_energies": [1.8e-14, 1.9e-14]}, "kT = 10 eV": {"value": 9e-14, "with_the_methods'_highest_and_lowest_ionisation_energies": [8.9e-14, 9.2e-14]}}, "on_G₀W₀'s_levels": {"G₀W₀_levels_[binding_eV,kinetic_eV,electrons,make-up]": [[8.7, 24.2, 2, "87% Se 4p"], [9.4, 46.1, 2, "63% N 2p"], [11.3, 51.9, 2, "57% O 2p"], [12.9, 43.5, 2, "54% O 2p, 24% Se 4p"], [13.5, 33.8, 2, "54% C 2p, 33% H 1s"], [13.6, 42.8, 2, "37% O 2p, 21% C 2p"], [14.3, 28.7, 2, "58% C 2p, 36% H 1s"], [15.5, 38.9, 2, "29% C 2p, 26% O 2p"], [15.7, 34.5, 2, "42% C 2p, 27% N 2p"], [16.0, 26.8, 2, "45% C 2p, 21% H 1s"], [16.9, 40.1, 2, "35% O 2p"], [19.7, 38.6, 2, "26% H 1s"], [22.7, 28.6, 2, "39% Se 4s, 20% N 2p"], [23.3, 37.8, 2, "46% C 2s, 30% H 1s"], [28.4, 48.4, 2, "44% N 2s, 20% C 2s"], [31.0, 64.8, 2, "65% O 2s"], [280.2, 435.5, 4, "99% C 1s", "DFT's"], [392.8, 601.4, 2, "100% N 1s", "DFT's"], [523.1, 793.9, 2, "100% O 1s", "DFT's"]], "BEB_cross_section_Å²": {"10 eV": 0.347, "12 eV": 1.08, "15 eV": 2.51, "20 eV": 5.62, "30 eV": 10.2, "50 eV": 13.9, "70 eV": 14.7, "100 eV": 14.2, "200 eV": 11.3, "500 eV": 6.62, "1000 eV": 4.01}, "its_peak": {"eV": 74, "Å²": 14.7}, "BEB_rate_coefficient_for_Maxwellian_electrons_m³_per_s": {"kT = 2 eV": 5.4e-16, "kT = 3 eV": 3.7e-15, "kT = 5 eV": 2.2e-14, "kT = 10 eV": 1e-13}, "agreement": "Its first level, at 8.74 eV, is 1% above ωB97M-V's vertical ionisation energy. Its peak is 12% above that on Hartree–Fock's levels, and its rate at kT = 3 eV is 19% above theirs."}, "in_ωB97M-V": {"dipole_moment_D": 1.92, "mean_polarisability_Å³": 10.1}, "atoms_in_ωB97X-D3(BJ)_Å": "Se 0.000 0.000 0.000; C -2.145 1.194 -1.297; N -1.023 1.415 -0.396; C -0.335 2.678 -0.637; H -1.828 1.140 -2.348; H -2.650 0.265 -1.031; H -2.856 2.020 -1.200; H 0.450 2.812 0.107; H -1.052 3.500 -0.548; H 0.117 2.716 -1.637; O 0.882 -0.330 -1.551; H 0.352 -0.952 -2.061", "run_times": ["ωB97X-D3(BJ) relaxations of a neutral species, with its vibrations, and its single points in four functionals and with spin–orbit coupling, and its ions at that structure, its Hartree–Fock orbitals and its dipole in small fields, in PySCF (12 atoms): 1,025 s on 4 vCPUs (Intel Xeon).", "ωB97X-D3(BJ) single points of a neutral and its cation, with the neutral's Hartree–Fock orbitals and G0W0 levels, in PySCF (12 atoms): 57 s on 4 vCPUs (Intel Xeon)."]}